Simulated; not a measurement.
{"formula": "YCuOTe", "space_group": "P4/nmm", "property": "phonon spectrum", "method": {"name": "harmonic phonons by finite displacements in r²SCAN", "program": "The DFT code for the forces and phonopy 4.13 for the interpolation, with our own scripts for the force constants and sums", "known_error": "In our tests of r²SCAN on insulators without moments, the highest optical frequency at Γ, without any longitudinal shift, was typically 1.3% from the measured one (91 crystals) and the entropy at 298 K 1.2% (62), with nine in ten within about 6 and 4%, but one soft polar mode was 30% too low."}, "notes": ["The force constants are from frozen waves at 7 distinct wavevectors, on a superlattice that is at least 11 Å across.", "The LO–TO splitting is from Born charges and ε∞ found by perturbation theory with r²SCAN.", "The optical frequencies at Γ are without the shift of the longitudinal modes.", "The sums over the modes are given whether or not the crystal survives to each temperature, and leave out anharmonicity and thermal expansion.", "An instability between the calculated wavevectors could be missed, as could a weak one to a uniform strain.", "The Debye temperature is that of a Debye spectrum with the same mean frequency, and can lie far from the usual one, which rests on the sound waves.", "The dispersion's lines are in the reciprocal axes of the conventional cell, and run from Γ up to the wave that doubles the primitive cell. A point with * is interpolated, which is least sure for the lowest branches, and can make a real mode imaginary. At ζ = 0 the longitudinal modes have their shift for that direction.", "The values leave out spin–orbit coupling.", "The remaining notes are on the crystal's structure and ground state.", "r²SCAN puts Cu's and Ag's filled d levels too high, so such a compound's gap is typically 0.6 to 1.1 eV too narrow, and can close.", "With spin–orbit coupling a gap in r²SCAN is usually too narrow, so it needn't be nearer the real one than the gap without."], "values": {"has_imaginary_modes": false, "highest_frequency_cm-1": 562, "optical_frequencies_at_gamma_cm-1": [51, 51, 60, 60, 97, 110, 111, 111, 130, 130, 143, 154, 161, 161, 226, 343, 349, 349, 445, 490, 490], "highest_longitudinal_frequency_at_gamma_cm-1": 547, "frequencies_at_zone_boundary_cm-1": {"Z": [22, 22, 36, 36, 62, 69, 69, 74, 109, 109, 111, 131, 131, 154, 160, 160, 168, 226, 342, 350, 350, 490, 490, 547], "X": [35, 35, 58, 58, 81, 81, 110, 110, 117, 117, 136, 136, 147, 147, 154, 154, 230, 230, 363, 363, 426, 426, 493, 493], "R": [35, 35, 59, 59, 82, 82, 104, 104, 117, 117, 136, 136, 147, 147, 156, 156, 230, 230, 359, 359, 426, 426, 496, 496], "A": [51, 51, 60, 60, 90, 90, 132, 132, 141, 141, 147, 147, 156, 156, 157, 157, 254, 254, 320, 320, 327, 327, 561, 561], "M": [52, 52, 58, 58, 90, 90, 135, 135, 136, 136, 149, 149, 156, 156, 156, 156, 255, 255, 320, 320, 326, 326, 562, 562]}, "dispersion_cm-1": {"(ζ, 0, 0)": {"ζ = 0": [0, 0, 0, 51, 51, 60, 64, 97, 110, 111, 127, 130, 130, 143, 154, 161, 161, 226, 343, 349, 430, 445, 490, 490], "ζ = 1/8*": [22, 22, 43, 51, 58, 69, 74, 93, 106, 112, 129, 134, 134, 144, 154, 159, 174, 220, 342, 354, 430, 441, 486, 495], "ζ = 1/4*": [30, 45, 50, 57, 64, 90, 92, 97, 105, 114, 127, 142, 143, 144, 154, 154, 200, 216, 343, 371, 404, 462, 473, 499], "ζ = 3/8*": [31, 44, 59, 59, 68, 91, 97, 112, 118, 120, 122, 144, 147, 148, 150, 154, 222, 224, 350, 381, 397, 453, 480, 499], "ζ = 1/2": [35, 35, 58, 58, 81, 81, 110, 110, 117, 117, 136, 136, 147, 147, 154, 154, 230, 230, 363, 363, 426, 426, 493, 493]}, "(ζ, ζ, 0)": {"ζ = 0": [0, 0, 0, 51, 51, 60, 64, 97, 110, 111, 127, 130, 130, 143, 154, 161, 161, 226, 343, 349, 430, 445, 490, 490], "ζ = 1/8*": [30, 38, 45, 56, 61, 69, 89, 90, 98, 127, 131, 134, 136, 144, 153, 168, 177, 218, 337, 350, 420, 460, 473, 505], "ζ = 1/4*": [52, 53, 57, 58, 77, 87, 90, 98, 124, 133, 137, 142, 146, 146, 151, 171, 211, 227, 327, 345, 382, 422, 511, 532], "ζ = 3/8*": [52, 53, 58, 60, 86, 89, 112, 125, 132, 135, 146, 150, 152, 152, 153, 165, 242, 247, 320, 334, 347, 355, 549, 554], "ζ = 1/2": [52, 52, 58, 58, 90, 90, 135, 135, 136, 136, 149, 149, 156, 156, 156, 156, 255, 255, 320, 320, 326, 326, 562, 562]}, "(0, 0, ζ)": {"ζ = 0": [0, 0, 0, 51, 51, 60, 60, 105, 110, 111, 111, 130, 130, 143, 161, 161, 173, 226, 343, 349, 349, 490, 490, 547], "ζ = 1/8*": [7, 7, 18, 48, 48, 62, 62, 102, 110, 110, 110, 130, 130, 145, 161, 161, 172, 226, 343, 349, 349, 490, 490, 547], "ζ = 1/4*": [14, 14, 35, 43, 43, 65, 65, 94, 110, 110, 111, 130, 130, 149, 161, 161, 171, 226, 342, 349, 349, 490, 490, 547], "ζ = 3/8*": [20, 20, 39, 39, 52, 68, 68, 83, 109, 109, 111, 131, 131, 152, 160, 160, 169, 226, 342, 350, 350, 490, 490, 547], "ζ = 1/2": [22, 22, 36, 36, 62, 69, 69, 74, 109, 109, 111, 131, 131, 154, 160, 160, 168, 226, 342, 350, 350, 490, 490, 547]}}, "density_of_states": {"bin_width_cm-1": 40, "percent_of_modes": [3, 17, 16, 29, 3, 6, 1, 0, 8, 4, 2, 2, 4, 3, 0]}, "mean_frequency_cm-1": 194, "mean_frequency_by_element_cm-1": {"Y": 167, "Cu": 96, "O": 407, "Te": 108}, "debye_temperature_of_the_mean_frequency_K": 373, "widest_gap_cm-1": 65, "branch_groups": [{"branches": 18, "range_cm-1": [0, 255], "kinetic_energy_percent": {"Cu": 33, "Te": 33, "Y": 32}}, {"branches": 6, "range_cm-1": [320, 562], "kinetic_energy_percent": {"O": 95}}], "zero_point_energy_meV_per_atom": 36.2, "vibrational_free_energy_meV_per_atom": {"50 K": 35, "100 K": 30, "200 K": 10, "298 K": -21, "600 K": -158, "1000 K": -397}, "vibrational_entropy_J_per_K_mol_atoms": {"50 K": 5.1, "100 K": 13.4, "200 K": 25.8, "298 K": 34.5, "600 K": 51.0, "1000 K": 63.5}, "isochoric_heat_capacity_J_per_K_mol_atoms": {"50 K": 8.6, "100 K": 15.1, "200 K": 20.5, "298 K": 22.6, "600 K": 24.3, "1000 K": 24.7}, "isochoric_specific_heat_at_298_K_J_per_g_K": 0.305, "mean_on_site_force_constant_N_per_m": {"Y": 176, "Cu": 40, "O": 166, "Te": 104}, "rms_displacement_along_one_axis_at_298_K_Å": {"Y": 0.081, "Cu": 0.152, "O": 0.084, "Te": 0.105}, "rms_displacement_along_one_axis_at_0_K_Å": {"Y": 0.038, "Cu": 0.058, "O": 0.055, "Te": 0.04}, "rms_displacement_by_axis_at_298_K_Å": {"Y": {"c": 0.089, "perpendicular to c": 0.077}, "Cu": {"c": 0.132, "perpendicular to c": 0.161}, "O": {"c": 0.096, "perpendicular to c": 0.077}, "Te": {"c": 0.102, "perpendicular to c": 0.106}}}, "structure": {"origin_choice": 2, "cell": {"a": 3.982, "c": 9.391}, "sites": [["Y", "2c", 0.25, 0.25, 0.3862], ["Cu", "2a", 0.75, 0.25, 0], ["O", "2b", 0.75, 0.25, 0.5], ["Te", "2c", 0.25, 0.25, 0.8141]], "relaxed_in": "r²SCAN", "starting_structure": "a calculated one from the Open Quantum Materials Database"}, "ground_state": {"method": "r²SCAN", "program": "dft", "energy_above_hull_meV_per_atom": 43, "magnetic_order": "none"}, "notes_on_the_results": {"notes": ["The zone's boundary is listed only where a wave doubles the cell. The softest mode there has 46% of its kinetic energy on Y, 29% on Te and 18% on Cu, and moves the atoms mostly perpendicular to c."]}, "run_times": {"this_property": ["r²SCAN single point, 9 runs (8 atoms, 144 k-points): 14 to 32 s each on 4 vCPUs (Intel Xeon), summing to 3.9 min.", "r²SCAN single point, 22 runs: from 7 s (16 atoms, 72 k-points) to 55 s (32 atoms, 36 k-points) on 16 vCPUs, summing to 5.5 min.", "r²SCAN DFPT permittivity and Born charges with their ground state (8 atoms, 100 k-points, 500-point k-mesh for the density and further k-points of its own for the field's response): 1.8 min on 4 vCPUs (Intel Xeon).", "phonopy, phonon spectrum and thermal properties from given force constants (8 atoms): 2 s on 4 vCPUs (AMD EPYC).", "phonopy, phonon density of states from given force constants (8 atoms): 2 s on 4 vCPUs (AMD EPYC).", "phonopy, phonon dispersion from given force constants (8 atoms): 2 s on 4 vCPUs (AMD EPYC).", "Together these used 1.8 vCPU-hours."]}}